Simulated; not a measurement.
{"formula": "Ag2CdSnTe4", "space_group": "I-42m", "property": "electric field gradients and quadrupole couplings", "method": {"name": "r²SCAN+rVV10", "program": "dft", "known_error": "In our tests on 74 crystals, 83 quadrupole couplings of various elements lay typically 10% from the measured ones, and within 25% four times in five, though small ones can be far off."}, "notes": ["The gradients are for atoms at rest. Vzz is the tensor's principal value of largest size.", "Spin–orbit coupling is left out, which can move the gradients at and beside Sn and Te. In our tests it moved some heavy elements' by next to nothing, and Bi's in Bi₂Se₃ by over half.", "The remaining notes are on the crystal's structure and ground state.", "r²SCAN+rVV10 puts Cu's and Ag's filled d levels too high, so such a compound's gap is typically 0.6 to 1.1 eV too narrow, and can close.", "With spin–orbit coupling a gap in r²SCAN+rVV10 is usually too narrow, so it needn't be nearer the real one than the gap without."], "values": {"sites": {"Ag": {"Vzz_1e21_V_per_m2": -1.67, "asymmetry": 0.0, "Vzz_axis": "along c"}, "Cd": {"Vzz_1e21_V_per_m2": 1.96, "asymmetry": 0.0}, "Sn": {"Vzz_1e21_V_per_m2": 0.53, "asymmetry": 0.0}, "Te": {"Vzz_1e21_V_per_m2": 41.2, "asymmetry": 0.44}}}, "structure": {"cell": {"a": 6.415, "c": 12.946}, "sites": [["Ag", "4d", 0, 0.5, 0.25], ["Cd", "2a", 0, 0, 0], ["Sn", "2b", 0, 0, 0.5], ["Te", "8i", 0.2457, 0.2457, 0.3712]], "relaxed_in": "r²SCAN+rVV10", "starting_structure": "a calculated one, made by putting other elements into a structure from the Materials Project or the Crystallography Open Database and relaxing it with the learned potential PET-OMat"}, "ground_state": {"method": "r²SCAN+rVV10", "program": "dft", "energy_above_hull_meV_per_atom": 26, "magnetic_order": "none"}, "notes_on_the_results": {"notes": ["By Löwdin's projections, Ag's d orbitals hold 9.89 electrons, and dxy + dx²−y² − (dxz + dyz)/2 − dz² is −0.01, with z along the axis of Vzz. These counts move charge from anions to cations, so they compare only between sites with like neighbours, and to about 0.03 electron. A positive imbalance makes Vzz more positive, but uneven p orbitals, which aren't counted, often outweigh it."]}, "run_times": {"this_property": ["r²SCAN+rVV10 single point with electric field gradients (8 atoms, 147 k-points): 65 s on 4 vCPUs (Intel Xeon).", "r²SCAN+rVV10 single point (8 atoms, 147 k-points): 30 s on 4 vCPUs (Intel Xeon).", "Together these used 6.3 vCPU-minutes."]}}